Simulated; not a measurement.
{"property": "segregation of a dopant, solute or vacancy to a planar fault", "host": "Cu", "host_structure": "fcc", "fault": "extrinsic stacking fault on (1 1 1)", "guest": "Ir on a site of Cu", "series": ["Guests on sites of Cu at the extrinsic stacking fault on (1 1 1) in fcc Cu"], "definition": "A segregation energy is that of the cell with the guest at a site, less that with it at the reference, 12.4 Å from the fault's middle. A negative one means that the fault binds the guest.", "method": "r²SCAN, with plane waves and PAW, in a fixed periodic cell of 156 sites, in which the faults lie 27 Å apart and the guest 8.8 Å from its images. The learned potential PET-MAD, which knows no charge, relaxed 15 starts, with the guest or its neighbours pushed off each site. r²SCAN relaxed every atom, from each ideal site, keeping each start's symmetry. The plane waves faded out smoothly about a cutoff of 570 eV, with Gaussian smearing of 0.2 eV, and energies are taken to zero width. It was relaxed on 4×4×1 k-points, and its energy is on 7×7×2. The DFT code's search for lower electronic states ran on each final structure, on the coarser mesh, and included magnetic ones. PBEsol and RPBE repeated the main sites as single points on r²SCAN's structures, at 360 and 360 eV. The structures were scaled by 0.997 for PBEsol and 1.027 for RPBE, which brings the pure host to that functional's own volume. There is no spin–orbit coupling, and no vibration or temperature. Neighbours are listed out to 3.08 Å, or to 1.22 times the nearest one's distance if that is more.", "known_errors": "No segregation energy has been checked directly. The changes that they imply in an intrinsic fault's energy missed their check against four measured alloys of Cu and Ag, with 5 to 10% of solute: all fell, as measured, but the median error was 75% (8 mJ/m²), and the three of Cu fell too far. Wider or longer cells, or denser k-meshes, moved the energies of ten substitutional solutes in nonmagnetic elemental metals by 0.005 eV (5%) on average, and at most by 0.02. Larger cells weren't tried in compounds. A search with three times the starts and no symmetry changed one of 13 cases drawn at random, none of them an interstitial, by over 0.01 eV. That was Ni in TiN, by 0.06, which can leave its site in several directions. A metal's expansion is an estimate, corrected by the finer mesh's stress and a guessed stiffness, and can differ by 0.05 Å from its relaxed structure's.", "segregation_energy_on_the_site_nearest_the_fault's_middle_eV": {"r2SCAN": 0.027, "PBEsol": 0.027, "RPBE": 0.025}, "agreement": "The methods agree on the sign. They span 0.002, or 8% of their mean size.", "lowest_site_near_the_fault": {"height_ang": -2.07, "segregation_energy_eV": {"r2SCAN": 0.009, "PBEsol": 0.009, "RPBE": 0.012}}, "sites": [{"height_ang": 0.0, "segregation_energy_eV": {"r2SCAN": 0.027, "PBEsol": 0.027, "RPBE": 0.025}, "r2SCAN": {"without_the_guest": {"stacking": "cubic", "neighbours_ang": "12 Cu at 2.529", "bader_charge_e": 0.0}, "neighbours_ang": "6 Cu at 2.556, 6 Cu at 2.564", "move_off_the_site_ang": 0.0, "bader_charge_e": -0.67, "segregation_on_the_coarser_mesh_eV": -0.023}}, {"height_ang": -2.07, "segregation_energy_eV": {"r2SCAN": 0.009, "PBEsol": 0.009, "RPBE": 0.012}, "r2SCAN": {"without_the_guest": {"stacking": "hexagonal", "neighbours_ang": "12 Cu at 2.530", "bader_charge_e": 0.0}, "neighbours_ang": "6 Cu at 2.559, 6 Cu at 2.569", "move_off_the_site_ang": 0.0, "bader_charge_e": -0.67, "segregation_on_the_coarser_mesh_eV": -0.029}}, {"height_ang": -4.14, "segregation_energy_eV": {"r2SCAN": 0.01}, "r2SCAN": {"without_the_guest": {"stacking": "cubic", "neighbours_ang": "9 Cu at 2.528, 3 Cu at 2.532", "bader_charge_e": 0.0}, "neighbours_ang": "9 Cu at 2.558, 3 Cu at 2.568", "move_off_the_site_ang": 0.01, "bader_charge_e": -0.68, "segregation_on_the_coarser_mesh_eV": -0.001}}, {"height_ang": -10.33, "segregation_energy_eV": {"r2SCAN": 0.0}, "r2SCAN": {"without_the_guest": {"stacking": "cubic", "neighbours_ang": "12 Cu at 2.528", "bader_charge_e": 0.0}, "neighbours_ang": "6 Cu at 2.558, 6 Cu at 2.563", "move_off_the_site_ang": 0.0, "bader_charge_e": -0.68, "segregation_on_the_coarser_mesh_eV": -0.003}}, {"height_ang": -12.39, "role": "the reference", "stands_at_eV": 0.0, "r2SCAN": {"without_the_guest": {"stacking": "cubic", "neighbours_ang": "12 Cu at 2.528", "bader_charge_e": 0.0}, "neighbours_ang": "6 Cu at 2.558, 6 Cu at 2.563", "move_off_the_site_ang": 0.0, "bader_charge_e": -0.68}}], "change_in_the_fault's_energy_for_each_percent_of_those_sites_mJ_per_m2": {"about": "It's an estimate for dilute guests spread at random, with no segregation. One part sums the energies on the 5 atomic planes of Cu nearest the fault, and is uncertain by about 0.7, from the reference alone. The other is from the fault's own stress, as each per cent changes the lattice by +0.109%, taken as alike along all axes.", "r2SCAN": 2.2, "its_parts": {"from_the_sites": 1.9, "from_the_lattice": 0.3}}, "relaxation_volume_at_the_reference_from_the_cell's_pressure_r2SCAN_ang3": 3.7, "clean_fault_r2SCAN": {"energy_mJ_per_m2": 52.7, "expansion_along_the_normal_ang": 0.01, "volume_for_each_site_ang3": 11.43}, "perfect_crystal_r2SCAN": {"space_group": "Fm-3m (225)", "unstrained_cell_to_which_the_indices_refer": {"a_ang": 3.576, "b_ang": 3.576, "c_ang": 3.576, "alpha": 90.0, "beta": 90.0, "gamma": 90.0}, "bulk_modulus_at_fixed_shape_and_sites_GPa": 162}, "structures_r2SCAN": {"about": "The atoms are those nearest the guest, in Å from it, with z along the fault's normal.", "cell_ang": [[7.585, -4.379, 0.0], [0.0, 8.759, 0.0], [0.0, 0.0, 26.848]], "at_a_height_of_0.0_ang": ["Ir 0.000 0.000 0.000", "Cu 1.278 2.214 0.000", "Cu 2.556 0.000 0.000", "Cu -1.278 -2.214 0.000", "Cu 1.278 -2.214 0.000", "Cu -2.556 0.000 0.000", "Cu -1.278 2.214 0.000", "Cu -1.276 -0.737 -2.098", "Cu 0.000 1.474 -2.098", "Cu -1.276 0.737 2.098", "Cu 1.276 -0.737 -2.098", "Cu 0.000 -1.474 2.098", "Cu 1.276 0.737 2.098", "Cu -2.533 -1.462 2.076", "Cu 2.533 1.462 -2.076", "Cu 2.533 -1.462 2.076", "Cu 0.000 -2.925 -2.076", "Cu 0.000 2.925 2.076", "Cu -2.533 1.462 -2.076", "Cu 0.000 0.000 -4.150", "Cu 0.000 0.000 4.150", "Cu 3.793 2.190 0.000", "Cu 0.000 4.379 0.000", "Cu 3.793 -2.190 0.000", "Cu -1.265 3.654 -2.074", "Cu -2.532 2.922 2.074", "Cu 2.532 -2.922 -2.074", "Cu 1.265 -3.654 2.074"], "at_the_reference": ["Ir 0.000 0.000 0.000", "Cu 1.279 2.215 0.000", "Cu 2.558 0.000 0.000", "Cu -1.279 -2.215 0.000", "Cu 1.279 -2.215 0.000", "Cu -2.558 0.000 0.000", "Cu -1.279 2.215 0.000", "Cu 1.279 0.739 -2.095", "Cu 0.000 -1.477 -2.095", "Cu -1.279 0.739 -2.095", "Cu -1.279 -0.738 2.095", "Cu 1.279 -0.738 2.095", "Cu 0.000 1.477 2.095", "Cu 2.531 1.461 2.073", "Cu -2.531 -1.461 -2.072", "Cu 0.000 -2.923 2.073", "Cu 2.531 -1.461 -2.072", "Cu -2.531 1.461 2.073", "Cu 0.000 2.923 -2.072", "Cu -3.793 -2.190 0.000", "Cu 0.000 4.379 0.000", "Cu 3.793 -2.190 0.000", "Cu 1.265 -3.656 -2.071", "Cu -2.534 2.924 -2.071", "Cu 2.534 -2.924 2.072", "Cu -1.265 3.656 2.072", "Cu 1.265 0.730 4.145", "Cu -1.265 -0.730 -4.145", "Cu 0.000 -1.461 4.145", "Cu 1.265 -0.730 -4.145"]}, "run_times": ["r²SCAN relaxation of the perfect crystal, in the DFT code (1 atoms): 12 s on 8 vCPUs (AMD EPYC).", "r²SCAN relaxation of a fault, with single points of it and of the perfect crystal, in the DFT code (13 atoms): 270 s on 16 vCPUs (AMD EPYC).", "a search of a guest's sites and forms on the learned potential PET-MAD (156 atoms): 61 s on 16 vCPUs (Intel Xeon).", "r²SCAN runs of the wide cell without a guest, in the DFT code, 2 runs (156 atoms): 213 to 492 s each on 16 vCPUs (AMD EPYC 9755, Intel Xeon).", "r²SCAN relaxation and single point of a guest at one site, in the DFT code, 5 runs (156 atoms): 1,485 to 3,720 s each on 16 vCPUs (AMD EPYC 9755, AMD EPYC 9R45, Intel Xeon 6975P-C).", "PBEsol search for the perfect crystal's volume, in the DFT code (1 atoms): 4 s on 8 vCPUs (AMD EPYC).", "PBEsol single points on r²SCAN's structures, in the DFT code, 3 runs (156 atoms): 459 to 1,913 s each on 16 vCPUs (Intel Xeon, Intel Xeon 6975P-C, Intel Xeon Platinum 8488C).", "RPBE search for the perfect crystal's volume, in the DFT code (1 atoms): 6 s on 8 vCPUs (AMD EPYC).", "RPBE single points on r²SCAN's structures, in the DFT code, 3 runs (156 atoms): 326 to 479 s each on 16 vCPUs (Intel Xeon)."]}